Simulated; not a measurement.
{"formula": "SrMoAsO6", "space_group": "P312", "property": "electric field gradients and quadrupole couplings", "method": {"name": "r²SCAN+U (U = 2.7 eV on Mo)", "program": "dft", "known_error": "In our tests on 74 crystals, none a known magnet or with a U, 83 quadrupole couplings lay typically 10% from the measured ones, but small ones can be far off, and in four salts with nearly degenerate d orbitals Fe's Mössbauer splittings were mostly 1.6 to 3 times too large."}, "notes": ["The gradients are for atoms at rest. Vzz is the tensor's principal value of largest size. A coupling is the size of eQVzz/h, for the isotope's tabulated quadrupole moment Q (Stone, IAEA, INDC(NDS)-0833, 2021).", "The gradients are those of the magnetic state, whose order, uneven filling of the orbitals or slight distortion can give a site a gradient or an asymmetry that the structure's symmetry forbids. Where it makes a site's atoms differ, the largest is given. An NQR line leaves out the hyperfine field of that order, which would split it.", "The remaining notes are on the crystal's structure and ground state.", "The gap in r²SCAN+U may be too narrow, but a U on Mo or W can also open a gap in a crystal that is really a metal.", "r²SCAN+U can choose the wrong magnetic order, or give one to a crystal that really has none.", "A U can give moments to a compound with one d electron that really has none, as it does the metal SrVO₃, and VO₂, whose ions really pair."], "caution": "The crystal's structure or ground state is in some doubt; see the notes after the results.", "structure": {"cell": {"a": 5.12, "c": 5.314}, "sites": [["Sr", "1a", 0, 0, 0], ["Mo", "1d", "1/3", "2/3", 0.5], ["As", "1f", "2/3", "1/3", 0.5], ["O", "6l", 0.4003, 0.0184, 0.3007]], "relaxed_in": "r²SCAN+U (U = 2.7 eV on Mo)", "starting_structure": "a calculated one from the Alexandria database"}, "values": {"sites": {"Sr": {"Vzz_1e21_V_per_m2": -2.47, "asymmetry": 0.0, "isotope": "87Sr", "quadrupole_coupling_size_MHz": 18.2, "highest_NQR_line_MHz": 3.04}, "Mo": {"Vzz_1e21_V_per_m2": -12.9, "asymmetry": 0.06, "isotope": "95Mo", "quadrupole_coupling_size_MHz": 6.87, "highest_NQR_line_MHz": 2.06}, "As": {"Vzz_1e21_V_per_m2": 0.3, "asymmetry": 0.48, "Vzz_axis": "along c", "isotope": "75As", "quadrupole_coupling_size_MHz": 2.22, "highest_NQR_line_MHz": 1.15}, "O": {"Vzz_1e21_V_per_m2": 7.47, "asymmetry": 0.52, "isotope": "17O", "quadrupole_coupling_size_MHz": 4.62, "highest_NQR_line_MHz": 1.32}}}, "ground_state": {"method": "r²SCAN+U", "program": "dft", "energy_above_hull_meV_per_atom": 72, "magnetic_order": "antiferromagnetic"}, "notes_on_the_results": {"notes": ["By Löwdin's projections, As's p orbital along the axis of Vzz holds 0.65 electrons, and the two across it 0.66 each on average. These counts move charge from anions to cations, so they compare only between sites with like neighbours, and to about 0.03 electron. In our tests an imbalance of under 0.2 electron followed the gradient poorly.", "The remaining notes are on the crystal's structure and ground state.", "The electrons with a U may settle in several states, and this is the lowest that a search found in this cell."]}, "run_times": {"this_property": ["r²SCAN+U single point with electric field gradients (18 atoms, 256 k-points, spin-polarised): 43 s on 16 vCPUs (AMD EPYC).", "r²SCAN+U single point (18 atoms, 256 k-points, spin-polarised): 49 s on 16 vCPUs (AMD EPYC).", "Together these used 25 vCPU-minutes."]}}